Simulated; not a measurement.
{"formula": "Fe2RhIr6", "space_group": "P-1", "property": "plasma frequency and Fermi velocity", "method": {"name": "r²SCAN", "program": "The DFT code and BoltzTraP2 26.3.1", "known_error": "In our tests on 28 metals, its plasma frequencies missed the measured ones by 13% in the median and were mostly too high, most of all in the magnets Fe and FeSn, at 1.7 and 2.6 times the measured."}, "notes": ["The sums over the Fermi surface are at 300 K, without spin–orbit coupling. The plasma frequency is Drude's, unscreened. All electrons are taken to have one mean free path λ, which isn't calculated. Correlations that make electrons heavier are left out.", "These are the figures of the magnetic order that is given, and can change much with that order.", "The remaining notes are on the crystal's structure and ground state.", "r²SCAN puts the magnetic metals Cr, Fe and Co too low in energy beside many of their compounds, so one that has been made can seem unstable, most of all where that element is among its competing phases.", "r²SCAN can give a metal moments that are too large, or that the real one lacks, and can choose the wrong order."], "caution": "Some of these results are doubtful; see the notes after them.", "values": {"plasma_frequency_eV": 2.65, "rms_fermi_velocity_1e5_m_per_s": 2.02, "resistivity_times_mean_free_path_1e-16_ohm_m2": 15.4, "lowest_plasma_frequency_eV": 2.48, "highest_plasma_frequency_eV": 2.8, "resistivity_times_mean_free_path_along_best_axis_1e-16_ohm_m2": 14.1, "resistivity_times_mean_free_path_along_worst_axis_1e-16_ohm_m2": 16.6}, "structure": {"cell": {"a": 4.665, "b": 4.682, "c": 6.732, "alpha": 83.37, "beta": 76.52, "gamma": 59.94}, "sites": [["Fe", "2i", 0.4475, 0.6636, 0.6641], ["Rh", "1a", 0, 0, 0], ["Ir", "2i", 0.1128, 0.337, 0.6644], ["Ir", "2i", 0.2222, 0.9999, 0.3363], ["Ir", "2i", 0.3353, 0.3342, 0.9947]], "relaxed_in": "r²SCAN", "starting_structure": "a calculated one from the Alexandria database"}, "ground_state": {"method": "r²SCAN", "program": "dft", "energy_above_hull_meV_per_atom": 63, "magnetic_order": "antiferromagnetic"}, "notes_on_the_results": {"notes": ["The plasma frequency is 2.80 eV at 16° from [111], 2.68 at 7° from [1−10] and 2.48 at 19° from the normal to the ab plane, with a root mean square of 2.65. On their own k-mesh, these sums have 0.91 states per eV and atom at the Fermi level.", "The resistivity times λ is 14.1 × 10⁻¹⁶ Ω m² at 16° from [111], 15.6 at 8° from [1−10] and 16.6 at 19° from the normal to the ab plane, with a harmonic mean of 15.4.", "These figures aren't quite converged: between the two densest k-meshes that were used, the lowest, the middle and the highest plasma frequency differ by 0.07, 0.12 and 0.08 eV, and their root mean square by 3%.", "A check of the slopes at some points suggests that the interpolation makes the plasma frequency about 3% too low."]}, "run_times": {"this_property": ["r²SCAN single point with band energies, 53 runs (18 atoms, 396 k-points, spin-polarised): from 1.8 min to 3.4 min (both of those: bands at 326 k-points) on 16 vCPUs (AMD EPYC), summing to 2.1 h.", "BoltzTraP2, band interpolation and Boltzmann transport, 3 runs (18 atoms): from 8 s (32 bands, 152 irreducible k-points) to 14 s (34 bands, 1,204 irreducible k-points) on 4 vCPUs (AMD EPYC), summing to 31 s.", "BoltzTraP2, band interpolation and Boltzmann transport, 2 runs (18 atoms, 34 bands): 79 s (3,655 irreducible k-points) and 6.9 min (10,082 irreducible k-points) on 32 vCPUs (AMD EPYC).", "Together these used 38 vCPU-hours."]}}